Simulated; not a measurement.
{"formula": "KLiBeCl4", "space_group": "P2_1/m", "property": "refractive index and optical absorption", "method": {"name": "r²SCAN by independent particles, moved to HSE06's gap, without excitons, local fields, phonons or spin–orbit coupling", "program": "dft", "known_error": "In our tests on 54 crystals with direct gaps over 1.2 eV, it missed the refractive index measured below the gap by 3% on average, while Abbe numbers were about a quarter too high, and absorption near the edge was often only half the measured."}, "notes": ["The onsets rest on HSE06's gap, which is too narrow in such halides, and leave out excitons, which lower a real edge and so take back part of that error. In our tests on five, that gap lay from 1.5 eV under the measured edge of absorption to 0.3 above it.", "The remaining notes are on the crystal's structure and ground state.", "The gap of a halide in r²SCAN is typically 25 to 35% too narrow, by our tests."], "caution": "The crystal's structure or ground state is in some doubt; see the notes after the results.", "values": {"refractive_index_at_long_wavelengths": 1.64, "electronic_permittivity": 2.67, "refractive_index_at_589_nm": 1.65, "birefringence_at_long_wavelengths": 0.009, "birefringence_at_589_nm": 0.009, "abbe_number": 53, "onset_of_direct_absorption_at_1_per_μm_eV": 7.27, "onset_above_band_gap_eV": 0.62, "onset_of_direct_absorption_at_10_per_μm_eV": 7.95, "direct_absorption_at_589_nm_per_μm": 0, "efficiency_of_an_ideal_solar_cell_0.5_μm_thick_by_direct_absorption_percent": 0.0}, "structure": {"cell": {"a": 5.848, "b": 6.806, "c": 8.399, "beta": 107.49}, "sites": [["K", "2e", 0.2341, 0.25, 0.4231], ["Li", "2e", 0.3435, 0.25, 0.9902], ["Be", "2e", 0.7071, 0.25, 0.8094], ["Cl", "2e", 0.8358, 0.25, 0.6131], ["Cl", "2e", 0.9578, 0.25, 0.0315], ["Cl", "4f", 0.4791, 0.0146, 0.789]], "relaxed_in": "r²SCAN", "starting_structure": "a calculated one from the Alexandria database"}, "ground_state": {"method": "r²SCAN", "program": "dft", "energy_above_hull_meV_per_atom": 25, "magnetic_order": "none"}, "notes_on_the_results": {"notes": ["Every transition is moved up by 0.61 eV, which makes the least direct gap 6.64 eV, as in HSE06. That is also its band gap.", "The transition across r²SCAN's least direct gap, at Γ, is allowed: its Kane energy 2|p|²/m is 1.08 eV, as a mean over polarisations.", "Direct absorption that is under 1 per μm, but can still matter in a thick piece, begins at the least direct gap of 6.64 eV.", "Some polarisation reaches 1 per μm at 6.69 eV, and at 7.52 eV all of them do, a spread of 0.83 eV. The first polarisation lies along b and the last at 21° from c, 90° apart.", "Up to 14 eV, the mean ε₂, smoothed by 0.1 eV, has a peak of 4.9 at 10.4 eV.", "The remaining notes are on the crystal's structure and ground state.", "Another structure of this formula, one from our own calculations in space group Ama2, lies 24 meV per atom below the crystal."]}, "run_times": {"this_property": ["HSE06 single point with band energies (14 atoms, 24 k-points, bands at 3 k-points): 14 s on 16 vCPUs (Intel Xeon).", "r²SCAN single point with independent-particle optics (14 atoms, 48 k-points, 24-point k-mesh for the optics, 107 bands, k·p interpolation between the k-points): 85 s on 4 vCPUs (Intel Xeon).", "r²SCAN single point with independent-particle optics (14 atoms, 48 k-points, 1 k-point for the optics, 39 empty bands): 23 s on 4 vCPUs (Intel Xeon).", "Together these used 11 vCPU-minutes."]}}